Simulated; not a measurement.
{"formula": "SrMgSbF", "space_group": "P4/nmm", "property": "point defect", "of": {"defect": "Li on Mg's site"}, "method": {"name": "HSE06 supercell at one k-point, with the atoms held where r²SCAN left them after a search in PBEsol, and corrected for its size", "program": "VASP 6.6.1, with our DFT code for the band gap and the permittivities, and pydefect 0.10.1 for the correction"}, "notes": ["Charges from +1 to −1 were calculated, in a supercell of 48 atoms whose images lie 10.0 Å apart. There, at one mean-value k-point, away from Γ, VASP relaxed eight defect structures with PBEsol, and then, with r²SCAN, the best at each charge that the defect held. A relaxation stops, often at its first step in the second functional, once it is predicted to gain under 4 meV more in the first or 8 meV in the second, and that gain is counted. One that runs out of steps may have up to 50 meV left. The size correction (after Kumagai and Oba) uses a static permittivity of 14.8 to 15.7 by axis.", "Only the nearest neighbours are listed, so longer bonds may be left out.", "A shallow level's depth isn't the hybrid's own, since the model takes its mass and permittivity from the study in r²SCAN.", "The remaining notes are on the crystal's structure and ground state.", "The gap in r²SCAN is typically 20 to 30% too narrow, by our tests.", "With spin–orbit coupling a gap in r²SCAN is usually too narrow, so it needn't be nearer the real one than the gap without."], "caution": "Some of these results are doubtful; see the notes after them.", "structure": {"origin_choice": 2, "cell": {"a": 4.467, "c": 9.442}, "sites": [["Sr", "2c", 0.25, 0.25, 0.3725], ["Mg", "2a", 0.75, 0.25, 0], ["Sb", "2c", 0.25, 0.25, 0.8121], ["F", "2b", 0.75, 0.25, 0.5]], "relaxed_in": "r²SCAN", "starting_structure": "a calculated one from the Alexandria database"}, "values": {"host_band_gap_eV": 1.69, "stable_charges": [0, -1], "transition_levels": [{"charges": "0/-1", "above_valence_band_eV": 0.03, "below_conduction_band_eV": 1.65, "kind": "shallow acceptor"}]}, "ground_state": {"method": "r²SCAN", "program": "our DFT code", "energy_above_hull_meV_per_atom": 24, "magnetic_order": "none"}, "notes_on_the_results": {"notes": ["VASP then ran HSE06 on two of the defect's structures and on the perfect cell, with the atoms held. Those are the states that were stable in r²SCAN or might become so, and the hybrid hasn't tested any other charge. The valence-band top is the perfect cell's highest level, moved by r²SCAN's step from its k-point to the true top, and the gap of 1.7 eV is HSE06's by our DFT code. These values leave out spin–orbit coupling, which narrows the ground state's gap by 0.17 eV.", "As the Fermi level rises through the gap, the defect's charge goes from 0 to −1. (0/−1) is shallow: no deeper state of its hole was found, and a hydrogen-like model with a calculated band mass of 0.55 free-electron masses binds it by roughly 0.033 eV. No positive state was found to be stable in the gap.", "Counting from the valence-band top, the study from r²SCAN's energies, in the same gap, has (0/−1) shallow, about 0.033 eV from the valence-band top by a hydrogen-like model.", "At a charge of −1, it has 4 Sb at 2.86 Å and 4 Mg at 3.07 Å, where Mg had 4 Sb at 2.85 Å and 4 Mg at 3.16 Å.", "In HSE06 some of the charge is in a band at a charge of 0, so that state is left out.", "These further numbers aren't settled. A state at a charge of 0 isn't counted, since some of the charge is in a band. If it is counted, then by HSE06's own states, at 0 and −1, (0/−1) lies 0.25 eV above the valence-band top. The energy of so spread a hole depends on the cell. At its one k-point, the perfect crystal's highest filled level lies 0.06 eV below the valence-band top, and the hole gains up to 0.12 eV by exchange with itself."], "on_the_method": {"known_error": "Only two deep acceptors' levels were checked, which were 0.06 and 0.13 eV deeper than measured."}}, "run_times": {"this_property": ["Our DFT code, HSE06 single point with band energies (8 atoms, 75 k-points, bands at 3 k-points): 37 s on 16 vCPUs (AMD EPYC).", "Our DFT code, r²SCAN single point with band energies (8 atoms, 147 k-points, bands at 4 k-points): 7 s on 4 vCPUs (AMD EPYC).", "Our DFT code, r²SCAN DFPT Γ-point phonons, permittivity and Born charges with their ground state (8 atoms, 72 k-points, 200-point k-mesh for the density and further k-points of its own for the field's response): 53 s on 16 vCPUs (AMD EPYC).", "pydefect, finite-size charge corrections, 8 runs: 2 to 4 s each on 4 vCPUs (AMD EPYC), summing to 23 s.", "Its runs, timed or not, include those on the perfect crystal, and the semilocal search for the defect's structures."]}}